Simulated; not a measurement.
{"formula": "NaSi", "space_group": "C2/c", "property": "lattice thermal conductivity", "of": {"temperature_K": 600}, "method": {"name": "the phonons' Boltzmann equation with three-phonon, four-phonon and isotope scattering, and wave-like tunnelling between branches, on forces from r²SCAN", "program": "The DFT code, phono3py 4.13 and FourPhonon 1.3, with our own scripts for the force constants", "known_error": "In our tests near 300 K, some in PBEsol, crystals that were too anharmonic for this method or had imaginary modes came out at 0.3 to 4 times the measured value."}, "notes": ["An element's sites are numbered in the order in which the structure lists them.", "Wavevectors q are in the reciprocal axes of the conventional cell.", "The remaining notes are on the crystal's structure and ground state.", "The gap in r²SCAN is typically 20 to 30% too narrow, by our tests."], "caution": "Some of these results are doubtful; see the notes after them.", "structure": {"cell": {"a": 12.094, "b": 6.429, "c": 11.061, "beta": 118.25}, "sites": [["Na", "8f", 0.1455, 0.1643, 0.1439], ["Na", "8f", 0.1348, 0.4093, 0.4563], ["Si", "8f", 0.0644, 0.3027, 0.6912], ["Si", "8f", 0.0951, 0.0444, 0.8583]], "relaxed_in": "r²SCAN", "starting_structure": "a calculated one from the Materials Project"}, "values": {"conductivity_W_per_m_K": null}, "ground_state": {"method": "r²SCAN", "program": "dft", "energy_above_hull_meV_per_atom": 0, "magnetic_order": "none"}, "notes_on_the_results": {"notes": ["The conductivity isn't settled, since in displacements as large as thermal motion's at 600 K the cubic forces are 33.1% of the harmonic ones, and we trust force constants of the lattice at rest only up to 30%. The fitted force constants give no imaginary phonon.", "Its phonons' widths are on average 19.6% of their frequencies, counting none as over 100%, where we trust this perturbation theory only up to 8%. Without four-phonon scattering, whose calculated rates are unsure once they are so high, the mean width would be 10.6%. The solution itself came to 0.53 W/(m K), as a mean over directions. That and the figures below may be far off, and count as no values. In our tests, crystals that were too anharmonic mostly came out at 0.4 to 0.9 times their measured conductivities, but CuI at 4 times. The force constants were fitted to the forces in 86 randomly displaced supercells, with Born charges found by perturbation theory with r²SCAN.", "By direction, the solution came to 0.53 W/(m K) along a, 0.47 along b and 0.53 along c, and its principal values are 0.47, 0.49 and 0.64. The lowest lies along b.", "The heat capacity is 1.71 MJ/(m³ K). In displacements as large as classical thermal motion's, the cubic forces are 33% of the harmonic ones. The strongest bonds set that figure, which says little of a loosely held atom. Over all the modes, most of which carry little heat, the phonons' widths are on average 19.6% of their frequencies, and would be 10.6% without four-phonon scattering. Four-phonon collisions make 34% of the scattering of those that carry the heat.", "Half of the heat is carried by phonons below 38 cm⁻¹, and nine tenths below 134, in a spectrum that reaches 505 and whose widest gap runs from 402 to 503. Half is carried by free paths of over 2.7 nm, in modes that hold 0.46% of the heat capacity. Half is carried by phonons that are faster than 2.4 km/s, and half by those that live longer than 1.1 ps. These medians follow whichever modes still carry the heat, so more scattering can raise them.", "By frequency, in steps of 20 cm⁻¹ from zero, the shares of the heat are 10, 43, 16, 8, 6, 5, 4, 4 and 1%, with 4% above 180. By branch, counted from the lowest at each wavevector, the first 6 carry 18, 31, 19, 3, 3 and 1%, and the other 42 together 25%.", "These are the 8 modes with the largest shares of the heat on this mesh of 450 wavevectors, each with its number of equivalent wavevectors, its frequency, speed and lifetime, and their joint share: branch 2 at q = (1/5, 0, −1/5), ×2, 20 cm⁻¹, 3.7 km/s, 5.8 ps, 4.5%; branch 2 at q = (1/5, 1/9, −1/5), ×4, 26 cm⁻¹, 3.5 km/s, 2.9 ps, 3.4%; branch 3 at q = (1/5, 0, 0), ×2, 35 cm⁻¹, 5.3 km/s, 2.2 ps, 3.3%; branch 3 at q = (1/5, 1/9, 0), ×4, 42 cm⁻¹, 4.9 km/s, 1.4 ps, 3.0%; branch 3 at q = (1/5, 0, −1/5), ×2, 29 cm⁻¹, 4.3 km/s, 2.6 ps, 2.8%; branch 1 at q = (0, 0, 1/5), ×2, 20 cm⁻¹, 3.5 km/s, 3.3 ps, 2.3%; branch 2 at q = (0, 1/9, 0), ×2, 17 cm⁻¹, 2.9 km/s, 5.2 ps, 2.3%; branch 2 at q = (1/5, 0, 0), ×2, 17 cm⁻¹, 2.7 km/s, 5.4 ps, 2.1%. The modes nearest Γ also stand for the longer waves that the mesh misses, so their shares, and those of the lowest frequencies, depend on the mesh. The four-phonon rates are sampled at random, so the lifetime and share of a mode that is scattered mostly that way can be far off.", "It would be 20% higher without four-phonon scattering, the same with one isotope of each element, and the same by relaxation times, which treat every collision as resisting the flow. Tunnelling between modes gives 70% of it, or 0.37 W/(m K), which is left out of the shares of the heat above. Our own correction for the longest sound waves, which phono3py's mesh samples poorly, gives 5% of the conductivity. In grains of 100 nm, whose walls scatter every phonon, it is 0.52 W/(m K), or 98% as much. That includes 0.37 W/(m K) of tunnelling, which was calculated again with the walls' scattering added to the modes' widths. Of the heat in those grains, tunnelling aside, half is carried below 39 cm⁻¹ and nine tenths below 137, and the lowest three branches carry 66%. With tunnelling, the conductivity within such a grain is 0.52 W/(m K) along a, 0.46 along b and 0.52 along c. Tunnelling isn't calculated again for the mean values without four-phonon scattering and with one isotope of each element, but is held at 0.37 W/(m K).", "By the fitted force constants, the lowest optical mode at Γ is 59 cm⁻¹, with 73% of its kinetic energy on Na (44% on Na1 and 29% on Na2) and 27% on Si (17% on Si2 and 10% on Si1); and the lowest mode of the waves that double the cell, at the zone-boundary point q = (1, 0, 0), is 16 cm⁻¹, with 56% of its kinetic energy on Si (28% on Si2 and 27% on Si1) and 44% on Na (29% on Na2 and 15% on Na1). Under 40 cm⁻¹ the fit can be off by tens of cm⁻¹, and can hide a weak instability. A mode can be low because its atoms are heavy, so these shares needn't show which atom is held most loosely.", "At 600 K its phonons are strongly damped. Heat then also shifts their frequencies, which is left out, and can change the value by a third or more.", "In its harmonic spectrum, by frozen waves, a mode at Γ or on the zone's boundary is too soft, beside the calculation's noise, to be sure of its frequency or that it's real.", "The remaining notes are on the crystal's structure and ground state.", "The crystal's relaxation moved far from the starting structure."]}, "run_times": {"this_property": ["Drawing of randomly displaced supercells: 2 s on 4 vCPUs (AMD EPYC).", "r²SCAN single point, 90 runs: from 5 s (48 atoms, 6 k-points) to 32 s (48 atoms, 24 k-points) on 16 vCPUs, summing to 19 min.", "r²SCAN DFPT permittivity and Born charges with their ground state (16 atoms, 48 k-points, further k-points of its own for the field's response): 33 s on 16 vCPUs (AMD EPYC).", "phono3py and FourPhonon, phonon Boltzmann transport with three-phonon scattering and randomly sampled four-phonon processes, after a fit of force constants to given forces (16 atoms, 450 three-phonon q-points): 6.4 min on 16 vCPUs (AMD EPYC).", "Together these used 7.0 vCPU-hours."]}}